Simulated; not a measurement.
{"material": "amorphous SiO₂/largely crystalline HfO₂ with an oxide layer of 75% Gd and 25% Dy", "family": "dipole layers between amorphous silica and largely crystalline hafnia", "design": {"dopant": "Dy", "codopant": "Gd", "share": 75}, "added_cations_1e14_per_cm2": {"Dy": 1.81, "Gd": 5.44}, "method": "Learned potentials made this structure. NEP89 quenched the two films, and PET-MAD relaxed them, and then, with every mass set to 25 u, melted the middle of the stack at 5000 K, held it at 3200 K for 4.5 ps, cooled it to 1400 K in 9 ps and then to 100 K, and relaxed it. r²SCAN in VASP at 420 eV (PAW, Γ point, dipole correction) then relaxed it for up to 12 steps, towards 0.12 eV/Å. Atoms tagged 0 stayed where the potentials put them, and those tagged 2 moved as one body. A threshold shift is the vacuum step of a blank, which is the same stack with a layer of HfO₂, less this stack's. The learned potential is poor for open 4f shells, so it melted Y in place of Dy, and only the DFT relaxation tells the two apart. There Dy is trivalent, with its 4f electrons held in the core, so their levels are left out of the gap. The learned potential is poor for open 4f shells, so it melted Y in place of Gd, and only the DFT relaxation tells the two apart. There Gd is trivalent, with its 4f electrons held in the core, so their levels are left out of the gap. Our DFT code has no PAW file of Eu, Gd or Yb with 4f in the core, so VASP calculated these cells. The undoped ones are our DFT code's.", "check_against_measurements": "This method missed its check: for six elements, differences between mean shifts were 0.32 V off, where 0.25 was allowed and predicting no change gives 0.44. That supports a large change's direction, and not its size. The other quantities are unchecked. Measured with Dy alone, in other stacks: about −0.25 V from a 1 nm cap, of which an unknown share reached the interface (Van Elshocht et al., Journal of Vacuum Science and Technology B 27, 209, 2009). Measured with Gd alone, in other stacks: about −0.35 V from a cap of unknown dose, though +0.11 V without the gate's silicon overlayer (Caraveo-Frescas et al., Applied Physics Letters, 2012).", "limits": "There is no silicon channel, gate metal or fixed charge, and the layer was put at the interface by hand. The potentials have no explicit long-range electrostatics. PET-MAD's energies favour large dipoles more than r²SCAN's do, so it probably exaggerates differences between layers. The slab's free faces can set its gap. The melt's height is fixed by an assumed volume for each oxide, which the added thickness mostly repeats.", "note": "This is one small glass. Its step scatters from glass to glass by 0.6 to 1.2 V, depending on the layer, so only the mean of many is a prediction. A state's shares are of its weight inside VASP's PAW spheres, and another division would give other shares.", "caution": "Some of these results are doubtful; see the notes after them.", "zero_of_the_shifts": "The blank only adds HfO₂ to HfO₂, which should shift nothing, yet its vacuum step lies 0.26 ± 0.05 V from that of the stack with no layer, for an unknown cause. So the zero of these shifts is unsure by about that much, and those from the blank were mostly more negative than the measured ones.", "threshold_shift_of_all_cells_V": {"mean": -0.475, "standard_error": 0.069, "cells": 128, "mean_from_the_stack_with_no_layer": -0.21}, "r2SCAN": {"vacuum_step_hafnia_less_silica_eV": -1.518, "slab_gap_eV": 3.985, "highest_filled_state_shares": {"O": 0.96, "Si": 0.01, "Hf": 0.0, "Gd": 0.03, "Dy": 0.0}, "lowest_empty_state_shares": {"O": 0.15, "Si": 0.0, "Hf": 0.85, "Gd": 0.0, "Dy": 0.0}, "threshold_shift_V": 0.09, "largest_force_left_eV_per_angstrom": 0.059, "dopants": {"Dy": {"effective_coordination_number": 4.9, "oxygen_bond_angstrom": 2.231, "share_of_its_oxygens_on_Si": 0.0, "share_of_its_oxygens_on_Hf": 1.0}, "Gd": {"effective_coordination_number": 5.52, "oxygen_bond_angstrom": 2.291, "share_of_its_oxygens_on_Si": 0.56, "share_of_its_oxygens_on_Hf": 0.56}}, "Si_O_Si_bridges": 41, "oxygens_on_one_Si": 14, "O_O_bonds": 0}, "structure_from_the_learned_potentials": {"cell_angstrom": [10.5, 10.5, 29.0], "elements": "O Si Si Si O O O Si O O O Si Si O Si O Si Si Si O Si O O Si O O O Si Si O O O O O Si O O Si O O Si O O O O Si O O Si O O O O Si O Si O O O Si Si O O Si O O O O O O O O O O O O O O O Hf O O O Hf O O O Hf O O Hf O Hf O O O O Hf O O O Hf O O Hf O O Hf Hf Hf O O O Hf O Hf O O O O O Hf Hf Hf Hf O O O Hf Hf O O Hf O O O Hf Hf Hf O Hf O O O Gd O O O Gd Dy O Dy O O O O Gd O Gd O O Gd Gd O", "tags": "00111100000110111001000110100110001110100111110011010100111110001101111012212111111212121221211121122221122121122121221212122111122212221121222111111111111111111111", "positions_angstrom": [[3.377, 3.662, 5.745], [4.443, 4.417, 6.729], [7.25, 6.77, 8.896], [3.606, 3.803, 15.594], [6.828, 6.094, 10.331], [0.949, 6.865, 12.181], [4.053, 10.207, 8.194], [3.452, 9.07, 7.191], [10.32, 10.194, 5.559], [0.429, 7.787, 6.842], [9.6, 4.135, 7.057], [4.736, 8.324, 13.015], [5.025, 0.37, 9.31], [0.727, 4.237, 5.102], [1.269, 6.034, 13.515], [6.244, 9.868, 9.657], [10.362, 6.946, 10.974], [1.226, 7.245, 8.191], [0.24, 4.218, 8.175], [4.148, 5.333, 15.785], [5.361, 7.169, 6.674], [0.87, 9.965, 8.014], [9.397, 2.346, 5.068], [7.854, 9.605, 10.031], [0.975, 1.042, 9.857], [4.699, 8.564, 6.287], [5.853, 1.767, 9.016], [9.644, 3.925, 5.47], [10.428, 0.563, 8.689], [3.584, 7.512, 12.18], [9.019, 0.043, 9.322], [4.219, 6.012, 6.606], [7.773, 5.666, 7.701], [6.551, 6.678, 5.682], [2.321, 1.541, 10.582], [5.101, 3.701, 10.543], [10.256, 3.468, 9.503], [0.819, 9.331, 6.514], [2.183, 1.561, 12.193], [2.749, 7.837, 8.029], [1.814, 3.294, 5.948], [8.097, 8.115, 9.283], [2.022, 3.933, 15.933], [4.63, 9.878, 12.898], [8.361, 2.365, 15.145], [3.62, 5.915, 11.949], [6.019, 4.172, 6.337], [0.948, 5.666, 8.287], [6.343, 2.708, 10.275], [3.824, 0.8, 10.415], [9.992, 1.498, 7.436], [7.896, 10.032, 11.602], [1.41, 1.772, 5.538], [3.744, 4.099, 9.784], [2.364, 9.515, 6.063], [7.235, 5.285, 6.192], [5.123, 5.449, 12.356], [2.553, 3.084, 10.139], [0.601, 7.612, 9.667], [6.51, 6.183, 11.932], [9.28, 3.862, 10.748], [4.112, 3.984, 8.254], [5.928, 7.349, 8.201], [10.37, 1.303, 5.854], [0.45, 1.77, 15.254], [7.686, 5.795, 12.937], [1.483, 3.366, 7.546], [7.765, 3.479, 10.19], [6.179, 7.791, 12.323], [9.532, 2.972, 12.091], [3.322, 5.543, 10.394], [8.346, 4.826, 5.075], [0.272, 3.51, 18.981], [3.451, 5.332, 22.114], [10.45, 0.081, 22.111], [5.206, 6.622, 20.225], [6.95, 7.859, 21.924], [3.08, 9.779, 18.965], [2.558, 5.123, 12.929], [3.638, 7.986, 19.61], [7.3, 6.97, 17.847], [1.708, 1.412, 20.387], [3.518, 2.97, 14.195], [10.451, 3.858, 23.5], [2.03, 1.588, 17.698], [8.699, 2.564, 23.871], [7.373, 4.554, 19.056], [1.7, 1.194, 22.394], [10.381, 9.51, 16.515], [5.2, 7.816, 23.88], [3.451, 3.856, 23.497], [5.761, 9.059, 19.324], [5.202, 1.193, 22.394], [6.057, 1.589, 14.346], [3.906, 7.015, 17.854], [2.736, 9.141, 16.294], [3.449, 2.605, 21.911], [10.394, 8.194, 19.859], [5.495, 1.146, 20.192], [1.704, 5.004, 23.931], [3.45, 0.078, 22.108], [8.701, 6.45, 22.411], [1.7, 2.564, 23.865], [6.79, 1.866, 18.02], [6.499, 2.487, 16.054], [8.701, 10.26, 23.928], [10.451, 5.334, 22.119], [6.988, 7.494, 19.773], [10.45, 9.113, 23.507], [3.357, 7.338, 15.836], [9.301, 7.943, 11.569], [5.201, 2.563, 23.866], [10.443, 2.609, 21.913], [9.329, 0.642, 15.859], [5.201, 5.003, 23.93], [0.584, 3.028, 16.938], [10.442, 7.86, 21.925], [8.698, 7.817, 23.886], [4.836, 3.67, 19.308], [6.949, 2.607, 21.912], [8.437, 1.332, 20.193], [8.7, 1.197, 22.397], [7.098, 0.022, 18.982], [5.203, 6.445, 22.408], [6.952, 3.856, 23.499], [8.399, 9.044, 19.492], [0.355, 10.009, 19.208], [1.747, 6.888, 14.772], [1.644, 10.136, 17.535], [3.451, 9.112, 23.503], [6.953, 5.332, 22.116], [1.702, 10.259, 23.925], [10.401, 1.615, 19.627], [5.2, 10.259, 23.926], [1.698, 7.817, 23.878], [8.702, 5.005, 23.932], [6.576, 2.946, 19.819], [8.761, 8.208, 16.939], [6.951, 9.111, 23.506], [4.552, 2.99, 16.648], [1.701, 6.446, 22.408], [6.952, 0.079, 22.111], [3.448, 7.857, 21.923], [8.841, 6.648, 20.337], [1.295, 2.984, 13.618], [9.781, 4.514, 16.655], [8.623, 7.291, 15.226], [4.755, 7.823, 14.554], [7.967, 1.409, 12.959], [9.373, 5.199, 18.657], [7.765, 10.054, 17.044], [3.528, 1.807, 19.38], [9.649, 5.465, 10.797], [9.802, 1.516, 17.677], [1.739, 7.288, 20.089], [8.724, 10.259, 14.191], [5.461, 5.252, 17.72], [10.134, 7.257, 18.096], [8.198, 8.386, 13.213], [0.153, 4.924, 13.869], [6.314, 1.836, 11.63], [8.574, 5.054, 14.862], [4.482, 1.443, 12.848], [6.805, 4.427, 16.078]]}, "structure_after_r2SCAN": {"cell_angstrom": [10.5, 10.5, 29.0], "elements": "O Si Si Si O O O Si O O O Si Si O Si O Si Si Si O Si O O Si O O O Si Si O O O O O Si O O Si O O Si O O O O Si O O Si O O O O Si O Si O O O Si Si O O Si O O O O O O O O O O O O O O O Hf O O O Hf O O O Hf O O Hf O Hf O O O O Hf O O O Hf O O Hf O O Hf Hf Hf O O O Hf O Hf O O O O O Hf Hf Hf Hf O O O Hf Hf O O Hf O O O Hf Hf Hf O Hf O O O Gd O O O Gd Dy O Dy O O O O Gd O Gd O O Gd Gd O", "tags": "00111100000110111001000110100110001110100111110011010100111110001101111012212111111212121221211121122221122121122121221212122111122212221121222111111111111111111111", "positions_angstrom": [[3.377, 3.662, 5.745], [4.443, 4.417, 6.729], [7.265, 6.779, 8.877], [3.8, 3.829, 15.562], [6.877, 6.073, 10.3], [1.028, 6.907, 12.159], [4.053, 10.207, 8.194], [3.452, 9.07, 7.191], [10.32, 10.194, 5.559], [0.429, 7.787, 6.842], [9.6, 4.135, 7.057], [4.855, 8.347, 12.962], [5.056, 0.389, 9.269], [0.727, 4.237, 5.102], [1.411, 6.098, 13.488], [6.264, 9.89, 9.654], [10.42, 6.978, 10.97], [1.226, 7.245, 8.191], [0.24, 4.218, 8.175], [4.331, 5.357, 15.773], [5.361, 7.169, 6.674], [0.87, 9.965, 8.014], [9.397, 2.346, 5.068], [7.868, 9.607, 10.033], [0.992, 1.05, 9.847], [4.699, 8.564, 6.287], [5.899, 1.779, 8.944], [9.644, 3.925, 5.47], [10.428, 0.563, 8.689], [3.683, 7.533, 12.16], [9.024, 0.053, 9.323], [4.219, 6.012, 6.606], [7.773, 5.666, 7.701], [6.551, 6.678, 5.682], [2.344, 1.545, 10.568], [5.11, 3.627, 10.556], [10.273, 3.469, 9.506], [0.819, 9.331, 6.514], [2.239, 1.528, 12.179], [2.749, 7.837, 8.029], [1.814, 3.294, 5.948], [8.104, 8.126, 9.274], [2.215, 3.953, 15.903], [4.73, 9.9, 12.867], [8.538, 2.363, 15.168], [3.729, 5.939, 11.91], [6.019, 4.172, 6.337], [0.948, 5.666, 8.287], [6.402, 2.705, 10.214], [3.865, 0.846, 10.367], [9.992, 1.498, 7.436], [7.936, 10.026, 11.604], [1.41, 1.772, 5.538], [3.77, 4.088, 9.789], [2.364, 9.515, 6.063], [7.235, 5.285, 6.192], [5.222, 5.456, 12.322], [2.553, 3.111, 10.171], [0.626, 7.642, 9.656], [6.601, 6.201, 11.897], [9.3, 3.92, 10.727], [4.112, 3.984, 8.254], [5.928, 7.349, 8.201], [10.37, 1.303, 5.854], [0.636, 1.792, 15.218], [7.773, 5.835, 12.912], [1.483, 3.366, 7.546], [7.792, 3.536, 10.142], [6.266, 7.812, 12.23], [9.55, 3.071, 12.09], [3.41, 5.562, 10.364], [8.346, 4.826, 5.075], [0.547, 3.522, 18.915], [3.793, 5.404, 22.027], [10.792, 0.153, 22.024], [5.535, 6.688, 20.134], [7.291, 7.931, 21.837], [3.414, 9.861, 18.842], [2.667, 5.16, 12.884], [3.979, 8.085, 19.526], [7.629, 6.988, 17.826], [2.053, 1.485, 20.308], [3.698, 3.037, 14.141], [10.793, 3.93, 23.413], [2.269, 1.617, 17.626], [9.041, 2.636, 23.784], [7.701, 4.569, 19.02], [2.042, 1.267, 22.307], [10.631, 9.551, 16.471], [5.541, 7.889, 23.792], [3.793, 3.929, 23.41], [6.078, 9.109, 19.253], [5.544, 1.266, 22.307], [6.232, 1.657, 14.271], [4.174, 7.107, 17.792], [2.974, 9.163, 16.21], [3.791, 2.678, 21.823], [10.722, 8.224, 19.782], [5.831, 1.177, 20.135], [2.046, 5.076, 23.844], [3.792, 0.151, 22.021], [9.042, 6.522, 22.324], [2.041, 2.636, 23.778], [7.056, 1.874, 17.946], [6.672, 2.499, 16.006], [9.042, 10.333, 23.841], [10.793, 5.406, 22.031], [7.319, 7.563, 19.719], [10.791, 9.186, 23.419], [3.578, 7.357, 15.788], [9.353, 7.97, 11.552], [5.542, 2.635, 23.779], [10.785, 2.682, 21.826], [9.536, 0.66, 15.826], [5.543, 5.075, 23.842], [0.791, 3.034, 16.891], [10.783, 7.933, 21.838], [9.04, 7.89, 23.799], [5.167, 3.676, 19.25], [7.291, 2.679, 21.824], [8.759, 1.386, 20.121], [9.042, 1.269, 22.309], [7.417, 0.056, 18.914], [5.544, 6.518, 22.32], [7.294, 3.928, 23.412], [8.732, 9.099, 19.413], [0.701, 10.031, 19.155], [1.961, 6.941, 14.726], [1.909, 10.179, 17.448], [3.792, 9.184, 23.416], [7.294, 5.404, 22.029], [2.043, 10.332, 23.838], [10.734, 1.629, 19.567], [5.541, 10.331, 23.839], [2.039, 7.89, 23.791], [9.044, 5.077, 23.845], [6.911, 2.959, 19.746], [9.066, 8.225, 16.897], [7.292, 9.184, 23.418], [4.725, 2.967, 16.604], [2.042, 6.519, 22.321], [7.293, 0.151, 22.024], [3.79, 7.929, 21.836], [9.168, 6.719, 20.27], [1.459, 3.036, 13.584], [9.986, 4.506, 16.62], [8.866, 7.284, 15.215], [4.963, 7.835, 14.498], [8.12, 1.42, 12.917], [9.679, 5.229, 18.609], [8.018, 10.034, 16.988], [3.858, 1.798, 19.245], [9.698, 5.51, 10.758], [10.069, 1.498, 17.652], [2.081, 7.382, 19.998], [8.936, 10.275, 14.174], [5.717, 5.309, 17.735], [10.461, 7.284, 18.031], [8.28, 8.395, 13.243], [0.311, 4.982, 13.856], [6.451, 1.798, 11.536], [8.745, 5.043, 14.813], [4.608, 1.488, 12.77], [6.965, 4.426, 16.048]]}, "notes_on_the_results": {"known_limit": "Where our DFT code holds a lanthanide's 4f shell in the core, it uses pslibrary's PAW files with an added f projector. That projector was set by agreement with VASP, so a repeat in VASP isn't wholly independent. "}, "run_times": ["melt and quench of 2 cells with the learned potential PET-MAD, 64 runs (164 atoms): 1,963 to 4,196 s each on 4 vCPUs (AMD EPYC, Intel Xeon).", "r²SCAN relaxation in VASP, 128 runs (164 atoms): 984 to 3,728 s each on 16 vCPUs (AMD EPYC, Intel Xeon).", "HSE06 single point in VASP, 4 runs (164 atoms): 1,331 to 1,927 s each on 16 vCPUs (AMD EPYC, Intel Xeon)."]}